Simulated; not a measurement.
{"formula": "Sc5Rh2In4", "space_group": "Pbam", "property": "surface energy and work function", "of": {"face": "(0 1 0)", "terminations": ["Sc, with In at 1.18 Å beneath it as cut", "In, with Sc at 0.33 Å beneath it as cut"]}, "method": {"name": "r²SCAN on a slab", "program": "dft", "known_error": "In our r²SCAN tests, work functions were 0.2 eV too low on average and up to 0.7 (37 faces of 16 crystals), and five elements' mean surface energies within 21% of measurement; compounds' are untested."}, "notes": ["The surface stress is rough: in our test on one face of a metal, it went from 0.8 to 1.9 N/m with the mesh and the thickness.", "The cut breaks 31.2 Sc–In (3.06 to 3.23 Å) and 7.8 Sc–Sc (3.25 to 3.57 Å) bonds per nm², for the two new faces together.", "The slab's two sides differ, so its energy and stress are their means, and any pair of numbers is in the order of the terminations.", "The slab is bare and stoichiometric. A learned potential (PET-OMat) chose its cut and starting positions, from which r²SCAN relaxed it, with its middle held. A reconstruction may have been missed, and no other thickness was tried."], "values": {"mean_surface_energy_J_per_m2": 1.36, "work_function_eV": [3.4, 3.87], "mean_tensile_surface_stress_averaged_over_directions_N_per_m": 0.9, "outer_atoms_move_out_from_slab_middle_A": [{"Sc": -0.17}, {"In": 0.03}]}, "structure": {"cell": {"a": 7.665, "b": 17.56, "c": 3.345}, "sites": [["Sc", "2a", 0, 0, 0], ["Sc", "4g", 0.1241, 0.4138, 0], ["Sc", "4g", 0.2436, 0.7212, 0], ["Rh", "4h", 0.0381, 0.306, 0.5], ["In", "4h", 0.0678, 0.8504, 0.5], ["In", "4h", 0.2033, 0.5672, 0.5]], "relaxed_in": "r²SCAN", "starting_structure": "a calculated one from the Materials Project", "slab": {"atoms": 22, "thickness_A": 17.6, "surface_cell": {"a": 3.35, "b": 7.67, "gamma": 90.0}}}, "ground_state": {"method": "r²SCAN", "program": "dft", "energy_above_hull_meV_per_atom": 0, "magnetic_order": "none"}, "notes_on_the_results": {"notes": ["Another cut of this face gives 1.36 J/m²."]}, "run_times": {"this_property": ["The learned potential PET-OMat, first guess at the structure, which DFT may not use (22 atoms): 15 s on 4 vCPUs (AMD EPYC).", "The learned potential PET-OMat, screening and relaxations of candidate slabs, 3 runs (at most 112 atoms): from 36 s (1 face) to 3.4 min (14 faces) on 16 vCPUs, summing to 5.2 min.", "r²SCAN relaxation in a fixed cell, 5 runs (cell with vacuum): from 39 s (44 atoms, 33 k-points, 6 steps) to 2.4 min (44 atoms, 33 k-points, 5 steps) on 16 vCPUs, summing to 7.8 min.", "r²SCAN single point, 3 runs: from 1.8 min (22 atoms, 612 k-points) to 8.3 min (44 atoms, 68 k-points, cell with vacuum) on 4 vCPUs (Intel Xeon), summing to 15 min.", "r²SCAN single point, 4 runs (cell with vacuum): from 48 s (22 atoms, 136 k-points) to 1.8 min (44 atoms, 51 k-points) on 16 vCPUs, summing to 5.3 min.", "r²SCAN single point (22 atoms, 544 k-points): 4 s on one H100 GPU.", "r²SCAN single point (44 atoms, 272 k-points): 81 s on 16 vCPUs (AMD EPYC).", "Together these used 6.3 vCPU-hours and 4 s of an H100.", "These runs were for 5 cuts of its faces together."]}}